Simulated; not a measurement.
{"formula": "C32H22F10N2O6", "space_group": "P-1", "property": "point defect", "of": {"defect": "N vacancy"}, "method": {"name": "r²SCAN+rVV10 supercell at one k-point, searched from several starting structures in PBEsol, corrected for its size, and set against HSE06's band edges", "program": "VASP 6.6.1, with our DFT code for the band edges and the permittivity, and pydefect 0.10.1 for the correction", "known_error": "Seven anion vacancies' levels were 0.6 eV from measured ones on average; formation energies were 0.5 eV off for Schottky and Frenkel pairs, nearly all in halides, and a like calculation of neutral oxygen vacancies was 0.8 eV off."}, "notes": ["Charges from +3 to −1 were calculated, in a supercell of 144 atoms whose images lie 10.6 Å apart. There, at one mean-value k-point, away from Γ, VASP relaxed ten defect structures with PBEsol, and then, with r²SCAN+rVV10, the best at each charge that the defect held. A relaxation stops, often at its first step in the second functional, once it is predicted to gain under 4 meV more in the first or 8 meV in the second, and that gain is counted. One that runs out of steps may have up to 50 meV left. The size correction (after Kumagai and Oba) uses a static permittivity of 2.4 to 3.6 by axis.", "Only the nearest neighbours are listed, so longer bonds may be left out.", "The remaining notes are on the crystal's structure and ground state.", "In a crystal of molecules, the gap in r²SCAN+rVV10 was typically 35 to 45% narrower than by G₀W₀ in our tests."], "caution": "Some of these results are doubtful; see the notes after them.", "structure": {"cell": {"a": 6.754, "b": 8.223, "c": 13.273, "alpha": 91.39, "beta": 106.18, "gamma": 90.93}, "sites": [["C", "2i", 0.0173, 0.0225, 0.058], ["C", "2i", 0.1556, 0.247, 0.1858], ["C", "2i", 0.1639, 0.1621, 0.2767], ["C", "2i", 0.2057, 0.4133, 0.1925], ["C", "2i", 0.2201, 0.2439, 0.374], ["C", "2i", 0.2364, 0.1508, 0.4716], ["C", "2i", 0.2378, 0.4296, 0.8673], ["C", "2i", 0.2594, 0.4963, 0.2893], ["C", "2i", 0.2653, 0.4104, 0.3795], ["C", "2i", 0.2574, 0.5908, 0.71], ["C", "2i", 0.2859, 0.5798, 0.8182], ["C", "2i", 0.3129, 0.6747, 0.296], ["C", "2i", 0.2942, 0.7344, 0.6652], ["C", "2i", 0.3547, 0.7216, 0.8796], ["C", "2i", 0.3646, 0.8714, 0.7282], ["C", "2i", 0.3961, 0.8647, 0.8357], ["H", "2i", 0.1226, 0.2407, 0.0254], ["H", "2i", 0.1276, 0.0334, 0.272], ["H", "2i", 0.1474, 0.0365, 0.4544], ["H", "2i", 0.184, 0.2215, 0.5295], ["H", "2i", 0.1988, 0.4778, 0.1215], ["H", "2i", 0.1786, 0.207, 0.8428], ["H", "2i", 0.2481, 0.7323, 0.2212], ["H", "2i", 0.2567, 0.7367, 0.356], ["H", "2i", 0.3041, 0.4747, 0.4552], ["H", "2i", 0.3969, 0.1208, 0.5085], ["H", "2i", 0.48, 0.6947, 0.317], ["O", "2i", 0.0287, 0.0744, 0.8822], ["O", "2i", 0.207, 0.4294, 0.9535], ["O", "2i", 0.2301, 0.2968, 0.808], ["N", "2i", 0.1005, 0.1719, 0.085], ["F", "2i", 0.1888, 0.4654, 0.6436], ["F", "2i", 0.2607, 0.7415, 0.5616], ["F", "2i", 0.3851, 0.7245, 0.9829], ["F", "2i", 0.4016, 0.0092, 0.6864], ["F", "2i", 0.4688, 0.9965, 0.8954]], "relaxed_in": "r²SCAN+rVV10", "starting_structure": "a measured one from the Crystallography Open Database"}, "values": {"stable_charges": null, "transition_levels": null, "formation_energy_with_fermi_level_at_valence_band_top_eV": null, "formation_energy_with_fermi_level_in_mid_gap_eV": null}, "ground_state": {"method": "r²SCAN+rVV10", "program": "our DFT code", "energy_above_hull_meV_per_atom": 299, "magnetic_order": "none"}, "notes_on_the_results": {"notes": ["The band edges are HSE06's, by our DFT code, 3.5 eV apart. Aligned by the mean electrostatic potential, HSE06's valence-band top lies 0.36 eV below r²SCAN+rVV10's, and its conduction-band bottom 0.38 eV above r²SCAN+rVV10's, whose gap is 2.79 eV with the supercell's settings. Unless it is said below, a deep level stays put while those edges move, so its depth changes by that edge's shift.", "The defect's levels aren't settled, since at a charge of 0 the whole cell rearranged.", "The study goes on without counting those runs of the defect, so none of the numbers below is settled. The perfect crystal itself may gain by the distortion that one of the defect's states sets off. As the Fermi level rises through the gap, the defect's charge goes from 0 to −1. (0/−1) lies 1.07 eV above the valence-band top and 2.47 eV below the conduction-band bottom.", "At a charge of 0, with one unpaired electron and 75% of the atoms' spin on one C and one O, one H atom nearby moves 1.1 Å, into the empty site, and then has 1 C at 1.09 Å, while one other H atom moves 0.6 Å. At a charge of −1, one H atom nearby moves 2.5 Å, into the empty site, and then has 1 C at 1.10 Å, while 4 other H atoms move 1.5 to 1.8 Å towards the site, and 5 atoms have between them formed 1 H–O bond of 1.02 Å, 1 C–H bond of 1.10 Å and 1 C–C bond of 1.53 Å.", "Formation energy, not settled: 2.04 eV with the Fermi level in mid-gap (2.74 eV at the valence-band top and 0.27 eV at the conduction-band bottom), with a chemical potential, counted from the element at 0 K, of −0.63 eV for N, in equilibrium with elemental C, solid CO₂ from the Materials Project, solid NH₄(HF)₃F from the Materials Project, solid NH₄HF₂ from the Materials Project and solid (H₃O)F from the Materials Project. By these energies the crystal can't form from F₂, H₂, N₂ and O₂ at 1000 K and 1 bar (−1.09 eV for F, −0.71 eV for H, −1.03 eV for N and −1.10 eV for O), so, of the growths that its competing phases allow, the one that needs the least of those gases is taken, whether or not it is the best. These energies put the crystal 299 meV per atom above its competing phases of other formulas, so it is taken as level with them, which narrows the chemical potentials' range or fixes them.", "At a charge of 0 the defect can capture an electron from the conduction-band bottom, which frees 2.47 eV. Its luminescence isn't settled, since its levels aren't, so these numbers are only for information. The atoms then rearrange, by 17.5 amu^½ Å in mass-weighted distance, and give 2.53 eV to phonons, which is more than that, so it gives off no light. Of that relaxation, 0.04 eV is the correction for the cell's size, mostly for the ions' polarisation beyond it. The motion and its forces are only those within the cell. An atom moves by 1.5 Å or more, so that distance is too long if a like site lies nearer. By the forces that set off that motion, the phonons' mean energy is 57 meV, and so the Huang–Rhys factor is 45. The two states' parabolas cross 0.00 eV up, which is the classical barrier to capture without light. Any error in HSE06's gap passes into these energies.", "At a charge of +1 and 0 at least one starting structure didn't settle, or rearranged the whole cell, and is left out.", "These further numbers aren't settled. Another state at a charge of 0 isn't counted, since the whole cell rearranged. If it is counted, then by r²SCAN+rVV10's own states, at +1, 0 and −1, the uncounted state at a charge of 0 misses being stable by 0.15 eV.", "The remaining notes are on the crystal's structure and ground state.", "Its volume ends 6% smaller than in the measured structure from which it began. The calculation leaves out thermal and zero-point expansion."]}, "run_times": {"this_property": ["Our DFT code, r²SCAN single point, 2 runs (72 atoms): 9 s (18 k-points) and 39 s (72 k-points) on 16 vCPUs (Intel Xeon).", "Our DFT code, r²SCAN single point with band energies, 4 runs (72 atoms): from 25 s (18 k-points, bands at 45 k-points) to 77 s (18 k-points, bands at 95 k-points) on 16 vCPUs (Intel Xeon), summing to 3.1 min.", "Our DFT code, HSE06 single point with band energies (72 atoms, 12 k-points, bands at 2 k-points): 4.4 min on 32 vCPUs (Intel Xeon).", "Our DFT code, r²SCAN DFPT Γ-point phonons, permittivity and Born charges with their ground state (72 atoms, 24 k-points, further k-points of its own for the field's response): 5.8 min on 16 vCPUs (Intel Xeon).", "pydefect, finite-size charge corrections, 11 runs: 2 to 3 s each on 4 vCPUs (AMD EPYC), summing to 24 s.", "Its runs, timed or not, include those on the perfect crystal, and any on an element, but not those behind its hull of competing phases."]}}